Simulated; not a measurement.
{"series": "Capture at the (-3/-4) level of defects on a site of Si in orthorhombic Si₂N₂O", "what_changes": "the atom that is put in", "about": "These values are gathered from the members' own records, and the series may have further members that aren't given here. A pair of members is compared in the methods that have both. The methods disagree on it if two put it in opposite orders, each by more than any stated margin, and it's otherwise too close to tell if one is within that margin. Signs are counted likewise. A percentage is null where the mean size is within the margin. Agreement between methods doesn't show that they're right.", "quantities": [{"quantity": "the level above the valence band, in eV", "methods_and_checks": ["DFT, in supercells of 120 to 224 sites, with the screened hybrid HSE06, r²SCAN with 1/ε∞ of exact exchange (DD-r²SCAN), the middle-range hybrid HISS and plain r²SCAN. Each has its own band edges and its own curves, along the line between the two charges' minima. A small v is a vacancy. HSE06's levels passed their lab check, missing 55 measured ones, mostly in Si, Ge and GaN, by 0.13 eV on average (10% of the gap), while HISS's and r²SCAN's failed it. HSE06's differences within a host missed by 0.14 eV, nearly their own mean size, its only three in oxides were about 0.4 eV too shallow, and no gate oxide or silicon nitride was checked."], "members": [{"member": "v_Si", "note": "Its own record has further notes.", "HSE06": 4.45, "DD-r²SCAN": 5.44, "HISS": 5.03, "r²SCAN": 3.9}, {"member": "Cr_Si", "note": "-3 is never the stable charge. Its own record has further notes. It's outside the gap in r²SCAN.", "HSE06": 6.17, "DD-r²SCAN": 6.95, "HISS": 6.6, "r²SCAN": 5.64}], "agreement": {"margin": 0.03, "all methods": {"on_each_member's_sign": {"agree": 2, "disagree": 0}, "on_each_pair's_order": {"agree": 1, "disagree": 0}}, "DD-r²SCAN against HSE06": {"on_each_member's_sign": {"agree": 2, "disagree": 0}, "on_each_pair's_order": {"agree": 1, "disagree": 0}, "mean_difference": 0.885, "mean_absolute_difference_as_percent_of_the_mean_size": 16.7, "mean_absolute_difference_in_changes_between_members_as_percent_of_their_mean_size": 12.2}, "HISS against HSE06": {"on_each_member's_sign": {"agree": 2, "disagree": 0}, "on_each_pair's_order": {"agree": 1, "disagree": 0}, "mean_difference": 0.505, "mean_absolute_difference_as_percent_of_the_mean_size": 9.5, "mean_absolute_difference_in_changes_between_members_as_percent_of_their_mean_size": 8.7}, "r²SCAN against HSE06": {"on_each_member's_sign": {"agree": 2, "disagree": 0}, "on_each_pair's_order": {"agree": 1, "disagree": 0}, "mean_difference": -0.54, "mean_absolute_difference_as_percent_of_the_mean_size": 10.2, "mean_absolute_difference_in_changes_between_members_as_percent_of_their_mean_size": 1.2}}}, {"quantity": "the mean of the two charges' relaxation energies, in eV", "methods_and_checks": ["DFT, in supercells of 120 to 224 sites, with the screened hybrid HSE06, r²SCAN with 1/ε∞ of exact exchange (DD-r²SCAN), the middle-range hybrid HISS and plain r²SCAN. Each has its own band edges and its own curves, along the line between the two charges' minima. A small v is a vacancy. These missed their lab check: 20 in HSE06, mostly in GaN, were too large by 0.17 eV on average (53% of their mean), as an offset and not a factor, though changes within a host were good to 28%."], "members": [{"member": "v_Si", "note": "Its own record has further notes.", "HSE06": 0.92, "DD-r²SCAN": 1.07, "HISS": 1.08, "r²SCAN": 0.82}, {"member": "Cr_Si", "note": "-3 is never the stable charge. Its own record has further notes.", "HSE06": 0.81, "DD-r²SCAN": 0.85, "HISS": 0.87, "r²SCAN": 0.78}], "agreement": {"margin": 0.03, "all methods": {"on_each_member's_sign": {"agree": 2, "disagree": 0}, "on_each_pair's_order": {"agree": 1, "disagree": 0}}, "DD-r²SCAN against HSE06": {"on_each_member's_sign": {"agree": 2, "disagree": 0}, "on_each_pair's_order": {"agree": 1, "disagree": 0}, "mean_difference": 0.095, "mean_absolute_difference_as_percent_of_the_mean_size": 11.0, "mean_absolute_difference_in_changes_between_members_as_percent_of_their_mean_size": 100.0}, "HISS against HSE06": {"on_each_member's_sign": {"agree": 2, "disagree": 0}, "on_each_pair's_order": {"agree": 1, "disagree": 0}, "mean_difference": 0.11, "mean_absolute_difference_as_percent_of_the_mean_size": 12.7, "mean_absolute_difference_in_changes_between_members_as_percent_of_their_mean_size": 90.9}, "r²SCAN against HSE06": {"on_each_member's_sign": {"agree": 2, "disagree": 0}, "on_each_pair's_order": {"agree": 1, "disagree": 0}, "mean_difference": -0.065, "mean_absolute_difference_as_percent_of_the_mean_size": 7.5, "mean_absolute_difference_in_changes_between_members_as_percent_of_their_mean_size": 63.6}}}, {"quantity": "the classical barrier to capturing an electron, in eV, where the level is in the gap and the curves give one under 2.5", "methods_and_checks": ["DFT, in supercells of 120 to 224 sites, with the screened hybrid HSE06, r²SCAN with 1/ε∞ of exact exchange (DD-r²SCAN), the middle-range hybrid HISS and plain r²SCAN. Each has its own band edges and its own curves, along the line between the two charges' minima. A small v is a vacancy. These missed their lab check: half of 16 in HSE06 were 0.12 to 2.3 eV where the measured activation energy is under 0.09, so a high one doesn't show that the real capture is slow."], "members": [{"member": "v_Si", "note": "Its own record has further notes."}, {"member": "Cr_Si", "note": "-3 is never the stable charge. Its own record has further notes.", "HSE06": 0.04, "DD-r²SCAN": 0.02, "HISS": 0.0}]}]}